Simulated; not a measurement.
{"formula": "C12H20N4O12P4", "space_group": "P-1", "property": "Bader charges", "method": {"name": "r²SCAN+rVV10, with Bader's analysis of the density", "program": "our DFT code", "known_error": "In our tests on over 100 crystals, our DFT code's and VASP's mean charges of an element differed by 0.01 e in the median, and by about 0.3 e at most, in perchlorates, where our DFT code's match a calculation with all the electrons."}, "notes": ["Sites are numbered by element in the order of the structure's list, and are given only where an element's atoms differ by 0.05 e or more.", "A Bader charge is not an oxidation state: in a salt it's usually smaller, and in an alloy it also counts how the atoms share the space.", "Our own script averages the atoms' charges, and gives any maximum of the density on a bond between two like atoms of a non-metal or metalloid to those atoms.", "The remaining notes are on the crystal's structure and ground state.", "In a crystal of molecules, the gap in r²SCAN+rVV10 was typically 35 to 45% narrower than by G₀W₀ in our tests."], "values": {"mean_charges_e": {"C": 0.22, "H": 0.29, "P": 3.85, "O": -1.56, "N": -1.28}, "charges_of_unlike_sites_e": {"C1": 0.46, "C2": 0.5, "C3": 0.04, "C4": 0.31, "C5": 0.02, "C6": -0.02, "H1": 0.16, "H2": 0.07, "H3": 0.52, "H4": 0.16, "H5": 0.11, "H6": 0.54, "H7": 0.57, "H8": 0.17, "H9": 0.51, "H10": 0.12, "O1": -1.54, "O2": -1.61, "O3": -1.62, "O4": -1.53, "O5": -1.54, "O6": -1.53, "N1": -1.38, "N2": -1.18}, "mean_basin_volumes_Å3": {"C": 9.6, "H": 4.3, "P": 3.0, "O": 17.4, "N": 13.6}}, "structure": {"cell": {"a": 7.765, "b": 8.232, "c": 9.36, "alpha": 114.59, "beta": 98.25, "gamma": 107.89}, "sites": [["C", "2i", 0.0025, 0.2883, 0.4639], ["C", "2i", 0.0904, 0.8257, 0.3554], ["C", "2i", 0.0949, 0.2075, 0.7153], ["C", "2i", 0.1454, 0.1673, 0.8544], ["C", "2i", 0.1899, 0.3255, 0.5298], ["C", "2i", 0.2358, 0.2833, 0.6555], ["H", "2i", 0.0452, 0.6868, 0.6368], ["H", "2i", 0.0225, 0.0593, 0.8553], ["H", "2i", 0.1035, 0.3722, 0.0561], ["H", "2i", 0.2112, 0.8877, 0.3207], ["H", "2i", 0.2593, 0.1162, 0.8443], ["H", "2i", 0.2989, 0.3354, 0.1079], ["H", "2i", 0.2768, 0.8192, 0.5322], ["H", "2i", 0.2972, 0.3825, 0.481], ["H", "2i", 0.3013, 0.4713, 0.0125], ["H", "2i", 0.3818, 0.3081, 0.7068], ["P", "2i", 0.2844, 0.7609, 0.953], ["P", "2i", 0.4616, 0.1578, 0.2416], ["O", "2i", 0.08, 0.6263, 0.8661], ["O", "2i", 0.2879, 0.9631, 0.0915], ["O", "2i", 0.3602, 0.8341, 0.8288], ["O", "2i", 0.4094, 0.3238, 0.2643], ["O", "2i", 0.4195, 0.6993, 0.0242], ["O", "2i", 0.4921, 0.8755, 0.6154], ["N", "2i", 0.1314, 0.7863, 0.4779], ["N", "2i", 0.2174, 0.3491, 0.0172]], "relaxed_in": "r²SCAN+rVV10", "starting_structure": "a measured one from the Crystallography Open Database"}, "ground_state": {"method": "r²SCAN+rVV10", "program": "our DFT code", "energy_above_hull_meV_per_atom": 126, "magnetic_order": "none"}, "notes_on_the_results": {"notes": ["The basins leave out 3% of the cell, where the density is under 0.001 electrons per bohr³."]}, "run_times": {"this_property": ["Our DFT code, r²SCAN+rVV10 single point with Bader charges (52 atoms, 80 k-points): 30 s on 16 vCPUs (AMD EPYC)."]}}